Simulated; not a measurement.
{"formula": "BaCaZn", "space_group": "P4/nmm", "property": "optical response and colour of a metal", "method": {"name": "r²SCAN+rVV10", "program": "dft", "known_error": "In our tests on 21 metals, its reflectance near 633 nm missed the measured one by 4 percentage points in the median, but by 19 to 28 in copper, TiN and AuAl₂, and in an earlier test by 38 in VN."}, "notes": ["The spectrum is that of independent particles, without local fields or spin–orbit coupling. The free electrons' damping isn't calculated, but taken as 0.1 eV. The transitions between bands are smeared by 0.1 eV, and their lifetimes, which would smooth peaks and dips, are left out.", "A reflectance is a flat surface's at normal incidence, and the colour is that of its mirror reflection in daylight. They and ε are means over polarisations. The film is free-standing and has that mean ε, and the sunlight is AM1.5G. The sphere is far smaller than the wavelength, and a value for a range is a mean over photon energy. The dip is the lowest clear local minimum from 390 to 750 nm, and its place is only rough.", "These are the figures of the magnetic order that is given, and can change much with that order. The plasma energy and colour can be far off if the moments are false. Local fields would change ε most for light polarised perpendicular to its layers.", "The lowest plasmon is taken as the first energy at which ε₁ rises through zero with an ε₂ under 2, or under 5 if that zero is sharp. The strongest peak of energy loss can lie far higher. Over 8 eV ε₁ often grazes zero, so the plasmon can be many eV wide, and another zero could have counted. Its energy hasn't been tested against measurement."], "caution": "The crystal's structure or ground state is in some doubt; see the notes after the results.", "structure": {"origin_choice": 2, "cell": {"a": 3.892, "c": 14.005}, "sites": [["Ba", "2c", 0.25, 0.25, 0.1379], ["Ca", "2c", 0.25, 0.25, 0.3995], ["Zn", "2c", 0.25, 0.25, 0.7112]], "relaxed_in": "r²SCAN+rVV10", "starting_structure": "a calculated one from the Open Quantum Materials Database"}, "values": {"unscreened_plasma_energy_of_free_electrons_eV": 3.34, "least_unscreened_plasma_energy_over_polarisations_eV": 2.71, "polarisation_of_plasmon_and_onset": "across c", "lowest_plasmon_eV": 8.12, "interband_onset_eV": null, "reflectance_percent": {"450 nm": 52, "550 nm": 66, "633 nm": 68, "650 nm": 68}, "permittivity_at_633_nm": {"ε1": -10, "ε2": 10}, "dip_in_reflectance": {"wavelength_nm": 410, "reflectance_percent": 40}, "interband_ε2": {"0.5 eV": 51, "0.75 eV": 34, "1 eV": 25, "1.25 eV": 24, "1.5 eV": 22, "2 eV": 9.5, "3 eV": 4.7, "5 eV": 3.0}, "plasmonic_quality_−ε1/ε2_at_633_nm": 1.0, "colour_CIELAB": {"L*": 85, "a*": -2, "b*": 13, "C*": 13}, "sunlight_absorbed_by_an_opaque_piece_percent": 37, "daylight_through_a_10_nm_film_percent": 46, "width_of_hyperbolic_range_eV": 0.0, "absorption_of_a_small_sphere_in_water_um2_per_um3": {"400 to 700 nm": 41, "700 to 1350 nm": 6.0}, "mean_interband_ε2_from_800_to_2500_nm": 30}, "ground_state": {"method": "r²SCAN+rVV10", "program": "dft", "energy_above_hull_meV_per_atom": 24, "magnetic_order": "ferromagnetic", "kind_of_order_is_decided_in_this_method": false}, "notes_on_the_results": {"notes": ["The free electrons' plasma energy is 3.34 eV (3.6 across c and 2.7 along c). The plasmon is given for light polarised across c, where the crystal conducts best. With the transitions between bands, the lowest plasmon lies at 8.12 eV, where that polarisation's ε₁ rises through zero and ε₂, with the free electrons' part, is 0.73.", "For light polarised across c, the ε₂ of the transitions between bands is already over 1 at 0.3 eV, the lowest energy that is looked at, so no onset is given. A clear window, in which it stays under 1 just above the plasmon, is looked for only where the plasmon lies under 5 eV.", "At 633 nm, depending on the polarisation, it reflects 70% across c and 65% along c, a contrast of 4 points by the unrounded values.", "Between 0.5 and 5 eV, a small sphere of it in water absorbs with its most prominent peak at 2.80 eV, where its cross-section for each volume is 72 μm² per μm³ and ε is −2.7 + 4.0i for the polarisation that absorbs most. By 5 eV that cross-section has risen further, to 119. The sphere's plasmon needs ε₁ near −3.5 and a small ε₂.", "From 3.87 eV to 4.11 eV, ε₁ is negative for one polarisation and positive for another. But to count as hyperbolic it has to be larger in size than ε₂ in both, and no such range is 0.05 eV wide. Within that stretch it comes nearest at 3.96 eV, where ε is −1.3 + 4.3i across c and 0.39 + 3.8i along c.", "The remaining notes are on the crystal's structure and ground state.", "The magnetic order is undecided, since the lowest states are too close to rank with confidence. DFT often gives a metal weak moments that the real one lacks, so this one's may not be real."]}, "run_times": {"this_property": ["r²SCAN+rVV10 single point with independent-particle optics (6 atoms, 486 k-points, 111 bands, k·p interpolation between the k-points, spin-polarised): 1.7 min on 16 vCPUs (Intel Xeon)."]}}